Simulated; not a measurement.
{"formula": "Y2NiAg3", "space_group": "Pmm2", "property": "relaxed structure and formation energy", "method": {"name": "r²SCAN", "program": "dft", "known_error": "On alloys and other crystals with few anions or none in our tests, it missed measured formation enthalpies by 0.05 eV per atom and volumes by 1.5% on average. Its competing phases and elements may have used any of our builds. Put on one zero, their energies agreed within 0.13 meV per atom in nine of ten, but about one magnetic run in fifty ended in another state."}, "notes": ["The hull is built from a list of measured and predicted phases of these elements, in the same method. Most of those were relaxed by a learned potential and then loosely by DFT, which in a few left the potential's cell as it was.", "In our tests the cohesive energies of 22 transition metals missed by 0.4 eV per atom on average, and a compound carries its elements' errors in proportion.", "The states at the Fermi level are averaged over about 0.1 eV.", "A label such as Y1 counts that element's sites, in the structure's order.", "The formation energy is relative to hcp Y (ferromagnetic in r²SCAN, unlike the real metal; the moments lower that metal by about 40 meV per Y atom), ferromagnetic fcc Ni and fcc Ag.", "Our list of phases has no other structure of this formula, so none was compared."], "caution": "Some of these results are doubtful; see the notes after them.", "structure": {"cell": {"a": 3.48, "b": 4.58, "c": 7.87}, "sites": [["Y", "1a", 0, 0, 0], ["Y", "1b", 0, 0.5, 0.4456], ["Ni", "1c", 0.5, 0, 0.2925], ["Ag", "1c", 0.5, 0, 0.619], ["Ag", "1d", 0.5, 0.5, 0.1393], ["Ag", "1d", 0.5, 0.5, 0.7979]], "relaxed_in": "r²SCAN", "before_relaxation": {"source": "a guess, made by putting other elements into a known structure and scaling its cell", "space_group": "Pmm2", "cell": {"a": 3.966, "b": 4.387, "c": 7.493}, "sites": [["Y", "1a", 0, 0, 0], ["Y", "1b", 0, 0.5, 0.4812], ["Ni", "1c", 0.5, 0, 0.3192], ["Ag", "1c", 0.5, 0, 0.6528], ["Ag", "1d", 0.5, 0.5, 0.1587], ["Ag", "1d", 0.5, 0.5, 0.8224]]}}, "values": {"formation_energy_eV_per_atom": -0.218, "energy_above_hull_meV_per_atom": 112, "cohesive_energy_eV_per_atom": 3.8, "band_gap_eV": 0.0, "states_at_fermi_level_per_eV_per_atom": 0.71, "unenhanced_sommerfeld_coefficient_mJ_per_K2_per_mol_of_atoms": 1.67, "density_g_per_cm3": 7.41, "volume_Å3_per_atom": 20.91, "magnetic_order": "none", "dimensions_of_bonding": 3, "is_polar": true, "nearest_neighbours_Å": {"Ni–Ag": 2.57, "Ag–Ag": 2.69, "Y–Ni": 2.89, "Y–Ag": 2.97}, "neighbours": {"Y1": "2 Ni at 2.89 Å, 10 Ag (4 at 3.08, 4 at 3.29 and 2 at 3.47 Å) and 2 Y at 3.48 Å", "Y2": "8 Ag (2 at 2.97, 4 at 3.18 and 2 at 3.27 Å), 4 Ni at 3.12 Å and 2 Y at 3.48 Å", "Ni": "3 Ag (1 at 2.57 and 2 at 2.59 Å) and 6 Y (2 at 2.89 and 4 at 3.12 Å)", "Ag1": "1 Ni at 2.57 Å, 2 Ag at 2.69 Å and 6 Y (4 at 3.18 and 2 at 3.47 Å)", "Ag2": "2 Ni at 2.59 Å, 1 Ag at 2.69 Å and 6 Y (2 at 2.97 and 4 at 3.08 Å)", "Ag3": "5 Ag (3 at 2.69 and 2 at 3.48 Å) and 6 Y (2 at 3.27 and 4 at 3.29 Å)"}, "shortest_distances_of_other_pairs_Å": {"Ni–Ni": 3.48}, "lowest_mixture_of_other_formulas": [{"formula": "YAg2", "space_group": "I4/mmm", "share_of_atoms": 0.736, "formation_energy_eV_per_atom": -0.315, "structure_is_from": "the Materials Project"}, {"formula": "Y15Ni32", "space_group": "F-43m", "share_of_atoms": 0.218, "formation_energy_eV_per_atom": -0.371, "structure_is_from": "the Materials Project"}, {"formula": "Y2Ni2Ag", "space_group": "Cmmm", "share_of_atoms": 0.046, "formation_energy_eV_per_atom": -0.364, "structure_is_from": "Alexandria"}], "energy_above_that_mixture_meV_per_atom": 112}, "notes_on_the_results": {"notes": ["DFT reaches this structure both by itself and after a learned potential has taken the relaxation's first steps. No distortion of lower symmetry was looked for, except any that an order of spins or orbitals brings, so the crystal may be unstable against one.", "In a separate calculation of its elastic constants at 0 K, a strain lowered the structure's energy, so it came out mechanically unstable. These values are for it undistorted.", "No lower state came from starting with parallel or opposed spins."]}, "run_times": {"relaxation_and_ground_state": ["The learned potential PET-OMat, first guess at the structure, which DFT may not use (6 atoms): 8 s on 4 vCPUs (AMD EPYC).", "r²SCAN single point, 11 runs: from 11 s (6 atoms, 72 k-points, spin-polarised) to 35 s (12 atoms, 120 k-points, spin-polarised, light settings) on 4 vCPUs (AMD EPYC), summing to 3.8 min.", "r²SCAN single point, 2 runs (12 atoms, spin-polarised, light settings): 15 s (120 k-points) and 16 s (144 k-points) on 16 vCPUs (AMD EPYC).", "r²SCAN relaxation, 3 runs (6 atoms): from 15 s (120 k-points, 4 steps) to 28 s (288 k-points, 5 steps) on 4 vCPUs (AMD EPYC), summing to 63 s.", "r²SCAN relaxation (6 atoms, 720 k-points, 4 steps): 16 s on 16 vCPUs (AMD EPYC).", "r²SCAN single point with band energies (6 atoms, 360 k-points, bands at 293 k-points): 11 s on 16 vCPUs (AMD EPYC).", "Together these used 35 vCPU-minutes."]}}